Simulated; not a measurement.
{"formula": "Sr2NiPdO5", "space_group": "Cmc2_1", "property": "orbital make-up of the electronic states", "method": {"name": "r²SCAN+U (U = 2.4 eV on Ni), with Löwdin's projections of the states", "program": "our DFT code", "known_error": "In our tests on eleven compounds of Cr to Ni, VASP's U, which acts on other orbitals than our DFT code's, gave the d states 1 to 9 points more of the valence edge, in one made the lowest empty state another band's, and moved the d states' centre up by up to 0.4 eV and the anion's p down by up to 0.6 in the five where those were compared, while another choice of orbitals often changes a share by 10 to 60% of itself."}, "notes": ["Our DFT code projects the states on free atoms' orbitals, made orthogonal by Löwdin's method, and our own script averages over energy, so counts and shares are approximate.", "A shell's centre is the mean energy of the middle 80% of its filled states, over all its element's atoms, and its marks are the means around their 10% and 90% points. Its count includes its share of the bonds, so a formally empty shell has one too.", "What a shell has below the lowest energy that is counted, as in the 2s bands of N, O and F, is left out, so its count can be short.", "Energies are from the valence-band top, and states are counted down to −12 eV. A shell may have gaps between its marks, so its centre is a mean and needn't be a level. Weight in a distant band can pull a mark far out, and the centre too.", "The U lowers the filled states of the shell that it acts on and raises the empty ones, so these figures depend on its size.", "The shares of the highest filled and the lowest empty state are means over any states that are degenerate with them. Those within 0.3 eV can differ, since a flatter band nearby can outweigh that state.", "The rest of the states lies in shells that aren't named, such as most elements' outer s, or in no orbital, as between the atoms. Most metals' empty p shells aren't projected on, so their neighbours' counts and shares take in part of that weight.", "The empty d shell of Sr is projected on for the shares, and not for the counts.", "The d shell of Sr is wide enough to take in part of the neighbours' states, so its weight in the filled states can be too high.", "The remaining notes are on the crystal's structure and ground state.", "In our tests on oxides of divalent Mn or Ni, the gap in r²SCAN with a U was mostly too narrow, by up to 1.8 eV.", "r²SCAN+U can choose the wrong magnetic order, or give one to a crystal that really has none."], "caution": "The crystal's structure or ground state is in some doubt; see the notes after the results.", "values": {"filled_shells": {"Ni 3d": {"electrons_per_atom": 8.2, "centre_eV": -3.36, "lower_mark_eV": -5.5, "upper_mark_eV": -1.0}, "Pd 4d": {"electrons_per_atom": 8.0, "centre_eV": -4.21, "lower_mark_eV": -6.2, "upper_mark_eV": -1.3}, "O 2p": {"electrons_per_atom": 5.1, "centre_eV": -2.79, "lower_mark_eV": -5.6, "upper_mark_eV": -0.9}}, "shares_within_0.3_eV_of_the_valence_band_top_percent": {"O 2p": 58, "Ni 3d": 31, "Pd 4d": 5, "Sr 4d": 2, "the rest": 3}, "shares_within_0.3_eV_of_the_conduction_band_bottom_percent": {"O 2p": 46, "Pd 4d": 42, "Sr 4d": 4, "Ni 3d": 1, "the rest": 8}, "shares_of_the_highest_filled_state_percent": {"O 2p": 63, "Ni 3d": 25, "Pd 4d": 8, "Sr 4d": 2, "the rest": 3}, "shares_of_the_lowest_empty_state_percent": {"Pd 4d": 43, "O 2p": 41, "Sr 4d": 6, "Ni 3d": 1, "the rest": 9}}, "structure": {"cell": {"a": 3.249, "b": 13.791, "c": 10.681}, "sites": [["Sr", "4a", 0, 0.0905, 0], ["Sr", "4a", 0, 0.1349, 0.3591], ["Ni", "4a", 0, 0.4519, 0.2134], ["Pd", "4a", 0, 0.2186, 0.6349], ["O", "4a", 0, 0.0733, 0.6068], ["O", "4a", 0, 0.2697, 0.0152], ["O", "4a", 0, 0.3045, 0.2504], ["O", "4a", 0, 0.3644, 0.6715], ["O", "4a", 0, 0.4997, 0.3775]], "relaxed_in": "r²SCAN+U (U = 2.4 eV on Ni)", "starting_structure": "a calculated one from the Alexandria database"}, "ground_state": {"method": "r²SCAN+U", "program": "our DFT code", "energy_above_hull_meV_per_atom": 104, "magnetic_order": "antiferromagnetic"}, "notes_on_the_results": {"notes": ["The remaining notes are on the crystal's structure and ground state.", "The electrons with a U may settle in several states, and this is the lowest that a search found in this cell."]}, "run_times": {"this_property": ["Our DFT code, r²SCAN+U single point with density of states, 2 runs (36 atoms, 75 k-points, 432-point k-mesh for the density of states, spin-polarised): 9.3 to 11 min each on 16 vCPUs (AMD EPYC).", "Of these, the runs added for the analysis of the shells (methods run: r²SCAN+U) used 2.5 vCPU-hours.", "Of these, the runs added for the analysis of the band edges (methods run: r²SCAN+U) used 2.9 vCPU-hours.", "A calculation may also rest on runs that weren't added for it."]}}